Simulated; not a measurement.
{"formula": "BaTiO3", "space_group": "P2_1/m", "property": "electronic permittivity and Born charges", "method": {"name": "HSE06 perturbation theory, with the ions held, on the structure from r²SCAN", "program": "dft", "known_error": "In our tests of HSE06 on 19 crystals without moments, the electronic permittivity was typically 2% from the measured one, and at worst 35% too low."}, "notes": ["The indices and the reflectance, at normal incidence, hold well below the gap and above the vibrations, and the polarisability is by Clausius and Mossotti's relation. A single permittivity is a mean over directions, and the single index and the reflectance follow from the mean electronic permittivity. The principal indices are listed lowest first, and the birefringence is their spread.", "Tensors have x along a and y in the plane of a and b, and a Born tensor is that of the atom at its site's listed position, with a row for each direction of the field. An element's sites are numbered in the structure's order.", "The structure's stability wasn't tested in HSE06.", "The remaining notes are on the crystal's structure and ground state.", "The crystal lies 74 meV per atom above another structure of this formula, a measured one (COD 9016624) in space group R3m.", "In a wide-gap oxide of Ti, V, Nb, Ta, Mo or W, the gap in r²SCAN is typically 0 to 15% below the measured edge of absorption, by our tests."], "values": {"electronic_permittivity": 3.06, "refractive_index": 1.75, "principal_refractive_indices": [1.675, 1.765, 1.809], "birefringence": 0.134, "reflectance_below_the_gap": 0.074, "electronic_polarisability_Å3_per_formula_unit": 9.36, "electronic_permittivity_tensor": [[2.95, 0, 0.16], [0, 3.27, 0], [0.16, 0, 2.97]], "born_charges_e": [{"site": "Ba", "mean": 2.67, "tensor": [[2.72, 0, -0.07], [0, 2.36, 0], [-0.19, 0, 2.94]]}, {"site": "Ti", "mean": 3.7, "tensor": [[3.18, 0, 0.49], [0, 4.99, 0], [0.67, 0, 2.93]]}, {"site": "O1", "mean": -2.02, "tensor": [[-1.37, 0, -0.88], [0, -1.29, 0], [-0.8, 0, -3.41]]}, {"site": "O2", "mean": -2.17, "tensor": [[-2.26, -0.31, 0.23], [-0.4, -3.03, -0.57], [0.16, -0.36, -1.23]]}]}, "measured": ["Measured on BaTiO3 (P4mm): electronic permittivity 5.8 (from n squared).", "Measured on BaTiO3 (P4mm): electronic permittivity 5.76 (square of refractive index).", "Measured on BaTiO3 (P4mm): electronic permittivity 5.76 (approximate, square of visible refractive index 2.4).", "Measured on BaTiO3 (perovskite): refractive index 2.4 (optical).", "Measured on BaTiO3 (P4mm): refractive index 2.4 (average).", "Measured on BaTiO3 (P4mm): size of the birefringence 0.064 (single crystal, at 600 nm).", "Measured on BaTiO3 (tetragonal, P4mm): size of the birefringence 0.055 (single crystal, 298 K, negative, n_c - n_a = -0.055).", "Measured on BaTiO3 (tetragonal, P4mm): size of the birefringence 0.072 (single crystal, at 546.1 nm)."], "structure": {"cell": {"a": 5.666, "b": 5.338, "c": 6.727, "beta": 109.06}, "sites": [["Ba", "2e", 0.0494, 0.25, 0.252], ["Ti", "2e", 0.4199, 0.25, 0.9082], ["O", "2e", 0.183, 0.25, 0.6616], ["O", "4f", 0.3151, 0.5022, 0.0636]], "relaxed_in": "r²SCAN", "starting_structure": "a calculated one from the Alexandria database"}, "ground_state": {"method": "r²SCAN", "program": "dft", "energy_above_hull_meV_per_atom": 74, "magnetic_order": "none"}, "run_times": {"this_property": ["HSE06 single point (10 atoms, 18 k-points): 13 s on 16 vCPUs (Intel Xeon).", "HSE06 DFPT permittivity and Born charges with their ground state (10 atoms, 18 k-points, further k-points of its own for the field's response): 62 s on 16 vCPUs (Intel Xeon).", "Together these used 20 vCPU-minutes."]}}